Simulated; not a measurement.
{"formula": "Cu3P", "space_group": "P-3m1", "property": "electric field gradients and quadrupole couplings", "method": {"name": "r²SCAN", "program": "dft", "known_error": "In our tests on 74 crystals, 83 quadrupole couplings of various elements lay typically 10% from the measured ones, and within 25% four times in five, though small ones can be far off."}, "notes": ["The gradients are for atoms at rest. Vzz is the tensor's principal value of largest size. A coupling is the size of eQVzz/h, for the isotope's tabulated quadrupole moment Q (Stone, IAEA, INDC(NDS)-0833, 2021). A site's number counts its element's sites in the structure's order.", "The remaining notes are on the crystal's structure and ground state.", "A real form can lie above another if it is made at high pressure or temperature. DFT can also misrank two forms, as r²SCAN puts rutile above anatase, and hcp Co above bcc."], "caution": "Some of these results are doubtful; see the notes after them.", "values": {"sites": {"Cu1": {"Vzz_1e21_V_per_m2": 3.21, "asymmetry": 0.0, "Vzz_axis": "along c", "isotope": "63Cu", "quadrupole_coupling_size_MHz": 17.1, "highest_NQR_line_MHz": 8.53}, "Cu2": {"Vzz_1e21_V_per_m2": -0.07, "asymmetry": 0.0, "Vzz_axis": "along c (along its bonds to Cu and P)", "isotope": "63Cu", "quadrupole_coupling_size_MHz": 0.346, "highest_NQR_line_MHz": 0.173}, "Cu3": {"Vzz_1e21_V_per_m2": -1.22, "asymmetry": 0.0, "Vzz_axis": "along c (along its bonds to Cu and P)", "isotope": "63Cu", "quadrupole_coupling_size_MHz": 6.51, "highest_NQR_line_MHz": 3.26}, "P": {"Vzz_1e21_V_per_m2": -0.83, "asymmetry": 0.0}}}, "structure": {"cell": {"a": 4.023, "c": 7.107}, "sites": [["Cu", "2c", 0, 0, 0.2092], ["Cu", "2d", "1/3", "2/3", 0.0575], ["Cu", "2d", "1/3", "2/3", 0.4082], ["P", "2d", "1/3", "2/3", 0.7336]], "relaxed_in": "r²SCAN", "starting_structure": "a calculated one from the Materials Project"}, "ground_state": {"method": "r²SCAN", "program": "dft", "energy_above_hull_meV_per_atom": 83, "magnetic_order": "none"}, "notes_on_the_results": {"notes": ["At Cu2, a coarser mesh of k-points changes the gradient by 26%.", "By Löwdin's projections, Cu1's d orbitals hold 9.77 electrons, and dxy + dx²−y² − (dxz + dyz)/2 − dz² is −0.07, with z along the axis of Vzz; Cu2's d orbitals hold 9.80 electrons, and dxy + dx²−y² − (dxz + dyz)/2 − dz² is +0.06, with z along the axis of Vzz; Cu3's d orbitals hold 9.79 electrons, and dxy + dx²−y² − (dxz + dyz)/2 − dz² is +0.04, with z along the axis of Vzz. These counts move charge from anions to cations, so they compare only between sites with like neighbours, and to about 0.03 electron. A positive imbalance makes Vzz more positive, but uneven p orbitals, which aren't counted, often outweigh it.", "At P, a coarser mesh of k-points may change the gradient by up to a quarter, or by 0.04 × 10²¹ V/m² where it is small.", "The remaining notes are on the crystal's structure and ground state.", "Another structure of this formula, one built by analogy with a form of Cu₃As, in space group I-43d, lies 72 meV per atom below the crystal."]}, "run_times": {"this_property": ["r²SCAN single point with electric field gradients, 2 runs (8 atoms): 9 s (2,187 k-points) and 21 s (4,356 k-points) on 16 vCPUs (AMD EPYC).", "r²SCAN single point (8 atoms, 1,029 k-points): 21 s on 4 vCPUs (AMD EPYC).", "Together these used 9.4 vCPU-minutes."]}}